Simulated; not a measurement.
{"formula": "Ba2Mg4InSn3", "space_group": "P-4m2", "property": "Mössbauer parameters", "of": {"nucleus": "119Sn"}, "method": {"name": "r²SCAN", "program": "dft", "known_error": "In our tests its isomer shifts missed 27 measured ones by 0.12 mm/s on average, and its splittings were typically a quarter off, and too large for tin(II)."}, "notes": ["The parameters are for atoms at rest. Velocities are for the γ ray of 23.87 keV. The splitting has the sign of eQVzz, for the excited level's tabulated quadrupole moment Q of −132 mb (Stone, IAEA, INDC(NDS)-0833, 2021). A site's number counts its element's sites in the structure's order.", "The isomer shift is against CaSnO₃ or SnO₂, from the density at the nucleus by a straight line that is fitted to the measured shifts of 27 sites. How well it ranks similar crystals hasn't been tested.", "Spin–orbit coupling is left out, which can move the gradients at and beside In and Sn. In our tests it moved some heavy elements' by next to nothing, and Bi's in Bi₂Se₃ by over half."], "structure": {"cell": {"a": 4.866, "c": 12.349}, "sites": [["Ba", "2g", 0, 0.5, 0.249], ["Mg", "1a", 0, 0, 0], ["Mg", "1b", 0.5, 0.5, 0], ["Mg", "2g", 0, 0.5, 0.6356], ["In", "1c", 0.5, 0.5, 0.5], ["Sn", "1d", 0, 0, 0.5], ["Sn", "2g", 0, 0.5, 0.8652]], "relaxed_in": "r²SCAN", "starting_structure": "a calculated one from the Alexandria database"}, "values": {"sites": {"Sn1": {"isomer_shift_mm_per_s": 2.12, "quadrupole_splitting_mm_per_s": 1.48, "Vzz_1e21_V_per_m2": -17.9, "asymmetry": 0, "Vzz_axis": "along c"}, "Sn2": {"isomer_shift_mm_per_s": 1.81, "quadrupole_splitting_mm_per_s": -0.07, "Vzz_1e21_V_per_m2": 0.84, "asymmetry": 0.25, "Vzz_axis": "along c (towards a neighbouring Mg)"}}, "mean_isomer_shift_mm_per_s": 1.91}, "ground_state": {"method": "r²SCAN", "program": "dft", "energy_above_hull_meV_per_atom": 1, "magnetic_order": "none"}, "notes_on_the_results": {"notes": ["At Sn2, a coarser mesh of k-points changes the quadrupole splitting by 0.01 mm/s.", "By Löwdin's projections, Sn1's valence shell holds 1.57 s and 3.27 p electrons, of which the p orbital along the axis of Vzz holds 1.31 electrons, and the two across it 0.98 each on average; Sn2's valence shell holds 1.56 s and 3.99 p electrons, of which the p orbital along the axis of Vzz holds 1.36 electrons, and the two across it 1.32 each on average. These counts move charge from anions to cations, so they compare only between sites with like neighbours, and to about 0.03 electron. In our tests such counts followed large changes of a gradient, but not always those of about 10%. In a few test crystals an s electron was worth about +3.6 mm/s of shift, and a p electron −0.4."]}, "run_times": {"this_property": ["r²SCAN single point with electric field gradients, 2 runs (10 atoms): 17 s (726 k-points) and 25 s (1,352 k-points) on 16 vCPUs (AMD EPYC).", "r²SCAN single point (10 atoms, 294 k-points): 34 s on 4 vCPUs (AMD EPYC).", "Together these used 13 vCPU-minutes."]}}